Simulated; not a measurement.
{"formula": "K5Na3Mo4O16", "space_group": "P1", "property": "point defect", "of": {"defect": "K vacancy", "site": ["K", "1a", 0.4081, 0.7124, 0.1714]}, "method": {"name": "r²SCAN supercell at one k-point, searched from several starting structures in PBEsol, corrected for its size, and set against HSE06's band edges", "program": "VASP 6.6.1, with our DFT code for the band edges and the permittivity, and pydefect 0.10.1 for the correction"}, "notes": ["Only the nearest neighbours are listed, so longer bonds may be left out.", "The remaining notes are on the crystal's structure and ground state.", "In a wide-gap oxide of Ti, V, Nb, Ta, Mo or W, the gap in r²SCAN is typically 0 to 15% below the measured edge of absorption, by our tests."], "caution": "Some of these results are doubtful; see the notes after them.", "values": {"stable_charges": null, "transition_levels": null, "formation_energy_with_fermi_level_at_valence_band_top_eV": null, "formation_energy_with_fermi_level_in_mid_gap_eV": null}, "structure": {"cell": {"a": 5.924, "b": 5.942, "c": 15.027, "alpha": 90.99, "beta": 89.56, "gamma": 119.13}, "sites": [["K", "1a", 0, 0, 0], ["K", "1a", 0.092, 0.0808, 0.4989], ["K", "1a", 0.4081, 0.7124, 0.1714], ["K", "1a", 0.6388, 0.3052, 0.8316], ["K", "1a", 0.7844, 0.4251, 0.3357], ["Na", "1a", 0.3369, 0.6683, 0.6787], ["Na", "1a", 0.705, 0.3585, 0.082], ["Na", "1a", 0.725, 0.3771, 0.5894], ["Mo", "1a", 0.0089, 1.0139, 0.7227], ["Mo", "1a", 0.0715, 0.0484, 0.2226], ["Mo", "1a", 0.3383, 0.6676, 0.9411], ["Mo", "1a", 0.4262, 0.7346, 0.4535], ["O", "1a", 0.0015, 0.5327, 0.9578], ["O", "1a", 0.0516, 0.1085, 0.8353], ["O", "1a", 0.1559, 0.5929, 0.5263], ["O", "1a", 0.3021, 0.225, 0.6675], ["O", "1a", 0.3169, 0.6342, 0.3435], ["O", "1a", 0.4117, 0.202, 0.2104], ["O", "1a", 0.4311, 0.7103, 0.8283], ["O", "1a", 0.4519, 0.4808, 0.9964], ["O", "1a", 0.4876, 0.973, -0.0041], ["O", "1a", 0.5732, 0.0733, 0.4673], ["O", "1a", 0.6389, 0.6221, 0.4865], ["O", "1a", 0.7585, 0.0526, 0.6735], ["O", "1a", 0.9464, 0.6915, 0.7081], ["O", "1a", 0.9367, 0.7466, 0.1657], ["O", "1a", 0.9529, 0.2314, 0.1678], ["O", "1a", 0.9652, 0.994, 0.3335]], "relaxed_in": "r²SCAN", "starting_structure": "a calculated one from the Materials Project"}, "ground_state": {"method": "r²SCAN", "program": "our DFT code", "energy_above_hull_meV_per_atom": 6, "magnetic_order": "none"}, "notes_on_the_results": {"notes": ["Charges from +3 to −1 were calculated, in a supercell of 84 atoms whose images lie 10.2 Å apart. There, at one mean-value k-point, away from Γ, VASP relaxed 16 defect structures with PBEsol, and then, with r²SCAN, the best at each charge that the defect held. A relaxation stops, often at its first step in the second functional, once it is predicted to gain under 4 meV more in the first or 8 meV in the second, and that gain is counted. One that runs out of steps may have up to 50 meV left. The size correction (after Kumagai and Oba) uses a static permittivity of 6.0 to 8.2 by axis. Of three sites it is on the one that is lowest at a charge of −1, by 0.06 and 0.48 eV in PBEsol. Its other charges were started only there, and on another site its levels may differ. Of the five sites that K has, only three were calculated.", "The band edges are HSE06's, by our DFT code, 5.9 eV apart. Aligned by the mean electrostatic potential, HSE06's valence-band top lies 0.72 eV below r²SCAN's, and its conduction-band bottom 0.40 eV above r²SCAN's, whose gap is 4.77 eV with the supercell's settings. Unless it is said below, a deep level stays put while those edges move, so its depth changes by that edge's shift.", "The defect's levels aren't settled, since at a charge of +3 a run didn't finish or didn't settle.", "The study goes on without counting those runs of the defect, so none of the numbers below is settled. That leaves no calculated state at a charge of +3, though one there may be stable. It may lie far lower, so any formation energy below may be far too high, and any charge beyond those that were calculated is a guess. As the Fermi level rises through the gap, the defect's charge goes from +2 to 0, then −1. (+2/0) isn't settled: it comes out 0.88 eV above the valence-band top and 5.00 eV below the conduction-band bottom, but would move towards the trapped hole's level by as much as that one is too deep, divided by its change of charge. The crossing (+2/−1) doesn't depend on that, and lies 1.14 eV above the valence-band top. (0/−1) lies 1.66 eV above the valence-band top and 4.21 eV below the conduction-band bottom: its hole traps itself on a single O (one with 2 K and 1 Mo neighbours). That comes from the closed shell's own orbital, counted from the band edge, which avoids the self-interaction that spreads such a carrier. This level moves with that edge, so HSE06's shift is no part of its depth. A missing state could only deepen the acceptor level.", "At a charge of −1, its 9 nearest O (at first 2.64 to 3.20 Å away) move about 0.1 Å outwards. At a charge of +2, with one unpaired electron and 78% of the atoms' spin on two O, one O atom nearby moves 1.7 Å, and then has 1 O at 1.49 Å. At a charge of 0 the defect has the trapped hole. 69% of its orbital is on one O, with 18% on another O nearby. The first O's bond to Mo, of 1.75 Å, lengthens by 0.15 Å, and its 2 bonds to K, of 2.77 to 3.11 Å, lengthen by between 0.09 and 0.22 Å. The O moves 0.31 Å relative to those neighbours. Farther out, three O at 2.86 to 5.22 Å move most, by 0.74 to 0.87 Å.", "Formation energy, not settled: 0.47 eV with the Fermi level in mid-gap (−0.01 eV at the valence-band top and −2.47 eV at the conduction-band bottom), under the conditions of growth that favour the defect most, with a chemical potential, counted from the element at 0 K, of −3.05 eV for K, in equilibrium with O₂ gas at 1000 K and 1 bar, solid K₂MoO₄ from the Materials Project and solid K₂Mo₂O₇ from the Materials Project. Under the conditions that favour it least, it costs 2.22 eV more. Where the energy is below zero, the defect would form until it had moved the Fermi level. These energies put the crystal 6 meV per atom above its competing phases of other formulas, which is within the functional's error, so it is taken as level with them, which narrows the chemical potentials' range or fixes them.", "At a charge of 0 the defect can capture an electron from the conduction-band bottom, which frees 4.21 eV. Its luminescence isn't settled, since its levels aren't, so these numbers are only for information. The atoms then move, by 10.4 amu^½ Å in mass-weighted distance, and give 2.03 eV to phonons, so the emission peaks at 2.18 eV. Of that relaxation, 0.35 eV is the correction for the cell's size, mostly for the ions' polarisation beyond it. The motion and its forces are only those within the cell. By the forces that set off that motion, the phonons' mean energy is 49 meV, and so the Huang–Rhys factor is 42. That makes the band 0.74 eV wide at half its height in the cold, and 0.86 eV at 300 K. The two states' parabolas cross 0.59 eV up, which is the classical barrier to capture without light. Any error in HSE06's gap passes into these energies.", "At a charge of +3 at least one starting structure didn't settle, or rearranged the whole cell, and is left out.", "The remaining notes are on the crystal's structure and ground state.", "The crystal's relaxation moved far from the starting structure."], "on_the_method": {"known_error": "This sort of defect wasn't checked systematically, but donors' levels deeper than 0.1 eV were 0.4 eV from measured ones on average, and anion vacancies' 0.6 eV; formation energies were 0.5 eV off for Schottky and Frenkel pairs, nearly all in halides, and a like calculation of neutral oxygen vacancies was 0.8 eV off."}}, "run_times": {"this_property": ["Our DFT code, r²SCAN single point (28 atoms, 24 k-points): 16 s on 16 vCPUs (Intel Xeon).", "Our DFT code, HSE06 single point with band energies (28 atoms, 12 k-points, bands at 3 k-points): 3.5 min on 16 vCPUs (Intel Xeon).", "Our DFT code, r²SCAN single point with band energies (28 atoms, 50 k-points, bands at 4 k-points): 12 s on 16 vCPUs (AMD EPYC).", "Our DFT code, r²SCAN DFPT Γ-point phonons, permittivity and Born charges with their ground state (28 atoms, 24 k-points, further k-points of its own for the field's response): 89 s on 16 vCPUs (AMD EPYC).", "pydefect, finite-size charge corrections, 23 runs: 2 to 4 s each on 4 vCPUs (Intel Xeon), summing to 58 s.", "Its runs, timed or not, include those on the perfect crystal, and any on an element, but not those behind its hull of competing phases."]}}